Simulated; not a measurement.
{"formula": "C4H3N2O3PZn", "space_group": "P2_1/c", "property": "electric field gradients and quadrupole couplings", "method": {"name": "r²SCAN+rVV10", "program": "dft", "known_error": "In our tests on 74 crystals, 83 quadrupole couplings of various elements lay typically 10% from the measured ones, and within 25% four times in five, though small ones can be far off."}, "notes": ["The gradients are for atoms at rest. Vzz is the tensor's principal value of largest size. A coupling is the size of eQVzz/h, for the isotope's tabulated quadrupole moment Q (Stone, IAEA, INDC(NDS)-0833, 2021). A site's number counts its element's sites in the structure's order.", "Our tests had no ²H, and no ¹⁴N in a molecule. Where water or a CH₃, NH₃ or NH₄ group turns, a measured coupling is an average, and can be far smaller.", "The remaining notes are on the crystal's structure and ground state.", "The gap in r²SCAN+rVV10 is typically 20 to 30% too narrow, by our tests."], "caution": "Some of these results are doubtful; see the notes after them.", "values": {"sites": {"Zn": {"Vzz_1e21_V_per_m2": -3.89, "asymmetry": 0.52, "isotope": "67Zn", "quadrupole_coupling_size_MHz": 11.5, "highest_NQR_line_MHz": 3.29}, "C1": {"Vzz_1e21_V_per_m2": 3.19, "asymmetry": 0.82}, "C2": {"Vzz_1e21_V_per_m2": 3.35, "asymmetry": 0.78}, "C3": {"Vzz_1e21_V_per_m2": 3.18, "asymmetry": 0.83}, "C4": {"Vzz_1e21_V_per_m2": 3.21, "asymmetry": 0.71}, "P": {"Vzz_1e21_V_per_m2": 1.97, "asymmetry": 0.68}, "O1": {"Vzz_1e21_V_per_m2": 7.82, "asymmetry": 0.56, "isotope": "17O", "quadrupole_coupling_size_MHz": 4.84, "highest_NQR_line_MHz": 1.38}, "O2": {"Vzz_1e21_V_per_m2": 8.53, "asymmetry": 0.53, "isotope": "17O", "quadrupole_coupling_size_MHz": 5.28, "highest_NQR_line_MHz": 1.51}, "O3": {"Vzz_1e21_V_per_m2": 8.52, "asymmetry": 0.4, "isotope": "17O", "quadrupole_coupling_size_MHz": 5.27, "highest_NQR_line_MHz": 1.54}, "N1": {"Vzz_1e21_V_per_m2": -8.45, "asymmetry": 0.45, "Vzz_axis": "at 59° to its shortest bond (to C)", "isotope": "14N", "quadrupole_coupling_size_MHz": 4.18, "highest_NQR_line_MHz": 3.6}, "N2": {"Vzz_1e21_V_per_m2": -8.58, "asymmetry": 0.47, "Vzz_axis": "at 59° to its shortest bond (to C)", "isotope": "14N", "quadrupole_coupling_size_MHz": 4.24, "highest_NQR_line_MHz": 3.68}, "H1": {"Vzz_1e21_V_per_m2": 2.81, "asymmetry": 0.07, "isotope": "2H", "quadrupole_coupling_size_MHz": 0.194, "highest_NQR_line_MHz": 0.149}, "H2": {"Vzz_1e21_V_per_m2": 2.62, "asymmetry": 0.05, "isotope": "2H", "quadrupole_coupling_size_MHz": 0.181, "highest_NQR_line_MHz": 0.138}, "H3": {"Vzz_1e21_V_per_m2": 2.81, "asymmetry": 0.07, "isotope": "2H", "quadrupole_coupling_size_MHz": 0.194, "highest_NQR_line_MHz": 0.149}}}, "structure": {"cell": {"a": 7.475, "b": 7.71, "c": 11.61, "beta": 118.67}, "sites": [["Zn", "4e", 0.0365, 0.2264, 0.399], ["C", "4e", 0.3134, 0.7251, 0.375], ["C", "4e", 0.3756, 0.0985, 0.1541], ["C", "4e", 0.4258, 0.5948, 0.2436], ["C", "4e", 0.4872, 0.2238, 0.0219], ["P", "4e", 0.0991, 0.6831, 0.8881], ["O", "4e", 0.0755, 0.1865, 0.7519], ["O", "4e", 0.0707, 0.6999, 0.4836], ["O", "4e", 0.1683, 0.5017, 0.9436], ["N", "4e", 0.2731, 0.664, 0.2572], ["N", "4e", 0.3325, 0.1667, 0.0379], ["H", "4e", 0.2476, 0.0529, 0.165], ["H", "4e", 0.3859, 0.5404, 0.148], ["H", "4e", 0.4486, 0.2253, 0.4258]], "relaxed_in": "r²SCAN+rVV10", "starting_structure": "a measured one from the Crystallography Open Database"}, "ground_state": {"method": "r²SCAN+rVV10", "program": "dft", "energy_above_hull_meV_per_atom": 222, "magnetic_order": "none"}, "notes_on_the_results": {"notes": ["By Löwdin's projections, N1's p orbital along the axis of Vzz holds 1.60 electrons, and the two across it 1.15 each on average; N2's p orbital along the axis of Vzz holds 1.60 electrons, and the two across it 1.15 each on average. These counts move charge from anions to cations, so they compare only between sites with like neighbours, and to about 0.03 electron. In our tests such counts followed large changes of a gradient, but not always those of about 10%.", "Where the asymmetry is near 1, Vzz's sign and axis say little.", "The remaining notes are on the crystal's structure and ground state.", "Its volume ends 5% smaller than in the measured structure from which it began."]}, "run_times": {"this_property": ["r²SCAN+rVV10 single point with electric field gradients (56 atoms, 60 k-points): 28 s on 16 vCPUs (AMD EPYC).", "r²SCAN+rVV10 single point (56 atoms, 60 k-points): 36 s on 16 vCPUs (AMD EPYC).", "Together these used 17 vCPU-minutes."]}}